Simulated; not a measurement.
{"material": "amorphous Si₃N₄", "defect": "Li in place of Si", "method": "These results are calculated by density functional theory, in the hybrid HSE06 unless a key names another functional. The film is modelled by 6 periodic cells, with no surface, which were chosen from 32 for a low energy, a wide gap and few dangling bonds. First learned NEP potentials quenched them from the melt at about 20 K/ps and a chosen density, with springs against gas molecules, and the learned PET-MAD-S 1.6 annealed those. r²SCAN then aged each by keeping whichever of over 100 local disturbances lowered it, and r²SCAN+rVV10 relaxed it to zero stress. Plain r²SCAN then relaxed its atoms once more. Each site is a random Si atom of a cell. The film only relaxes about the defect, and isn't melted or annealed with it, so an impurity that was there during growth may be bonded otherwise. Our plane-wave PAW DFT code relaxed each charge at fixed volume and spin, first in r²SCAN (500 eV) from distorted starts and from the neighbouring charges' structures, and then in HSE06 (450 eV) from the best of those, at Γ. Spin–orbit coupling and zero-point motion are left out. Charged cells have Kumagai and Oba's correction, and vertical levels that of Gake et al., both in our own code, with the film's dielectric constants from perturbation theory in r²SCAN, at Γ in one to three of its cells.", "known_error": "In our tests, mostly on vacancies, H and main-group guests in oxides and nitrides, a site's thermodynamic level in HSE06 moved by 0.05 eV in VASP at the same structures (root mean square), by 0.2 in a cell four times as large, and by 0.2 with 60% more starts, which moved a mean of six sites by 0.1. Most hardly moved, and a few by 1 eV or more. Those starts moved HSE06's vertical levels by 0.4 eV, and formation energies in both HSE06 and r²SCAN by 0.2, apart from two sites in Si₃N₄. Where we compared them, HSE06's gaps of such cells lay from about 1.5 eV under measured ones (SiO₂ and AlN) to about 1 over (Nb₂O₅), so whether a level near an edge is in a real film's gap isn't settled.", "check_against_measurements": "We found no measured level of an identified defect in an amorphous nitride. In HSE06, eleven vertical levels in amorphous oxides were 0.9 eV from measured absorption, photoemission and detrapping energies (root mean square), which misses our bar of 0.6, though an absorption also has the attraction that these leave out. The error in a change was 1.2 eV, against 2.1 for predicting none. HSE06's thermodynamic levels in two silicate glasses failed against redox potentials in melts: under 80% of pairs were in order, and changes were worse than predicting none. A melt compensates each charge and these cells don't, and the errors follow the defect's charge, by about 1 eV for each unit.", "definitions": "A level is the Fermi level at which two relaxed charges are equal in energy, whatever barrier lies between them. A vertical level keeps the atoms of its first charge, and has no attraction between electron and hole. Each method's edges are its own highest filled and lowest empty levels of the same cell with nothing added. They can be tail states, and they and the film's own traps can lie on the miscoordinated atoms that a fast quench leaves. U is the level at which a charge gains an electron less that at which it loses one. It is given only at sites where every carrier is on or beside the defect, and the spin on the Li changes in both steps with no bond between anions made or broken, so its mean needn't be the difference of the mean levels. A carrier counts as spread if under about half of it lies in a sphere of 15 atoms' volume. So small a cell can't hold a shallow, hydrogen-like state. A state with no unpaired electron is spin-restricted. Each method has its own state of each charge, which is the lowest that it found, except that one with a spread carrier has to be 0.7 eV lower to count, and one with a carrier trapped elsewhere 0.5 eV. Charges that weren't tried can be lower, as the film itself can trap further carriers. A bond is any contact within 0.45 Å of the covalent radii's sum that no third atom bridges at over 80°. Formation energies have the Fermi level at the method's own valence edge, and exchange atoms with bcc Li and Si. They leave out what the glass itself gained, where undoing the defect shows a gain. If the Li held all the change, its formal valence would be the charge plus 4. An atom's spin or share is that in its Voronoi cell.", "charges_tried": ["−1", "−2", "−3"], "site": "3 of 6", "place_angstrom": [2.07, 6.41, 9.5], "bonds_of_the_Si_that_was_there_in_r2scan": "N at 1.69, N at 1.71, N at 1.74, N at 1.78 Å", "the_host_cells_atoms_by_number_of_bonds_in_r2scan": {"N": {"2": 2, "3": 58, "4": 4}, "Si": {"4": 46, "5": 2}}, "structure_before_relaxing_made_from_the_r2scan_host": {"lattice_angstrom": [[10.363, -0.041, -0.136], [-0.044, 10.863, -0.003], [-0.137, -0.004, 10.615]], "positions_angstrom": {"N1": [3.04, 2.51, 8.43], "N2": [-0.09, 9.05, 1.24], "N3": [1.96, 9.87, 6.26], "N4": [-0.07, 11.38, 4.75], "N5": [0.28, 3.41, 8.57], "N6": [6.81, 1.57, 6.49], "N7": [0.49, 6.35, 8.91], "N8": [5.92, 7.85, 3.99], "N9": [4.31, 0.57, 6.84], "N10": [3.05, 3.86, 4.14], "N11": [4.93, 1.54, 4.39], "N12": [10.06, 4.34, 0.41], "N13": [9.51, 6.53, 1.94], "N14": [2.11, 1.58, 4.83], "N15": [7.26, 5.48, 0.38], "N16": [8.99, 7.84, 4.51], "N17": [4.69, 0.67, 9.92], "N18": [4.78, 9.0, 10.05], "N19": [0.64, 0.8, 7.42], "N20": [9.69, 5.72, 6.24], "N21": [2.15, 7.24, 5.91], "N22": [6.83, 2.34, 9.8], "N23": [4.6, 6.34, 0.4], "N24": [0.63, 3.12, 2.92], "N25": [9.13, 1.8, 0.97], "N26": [2.05, 4.66, 6.71], "N27": [8.69, 7.51, 9.84], "N28": [7.23, 5.23, 6.66], "N29": [8.1, 3.93, 2.38], "N30": [4.66, 8.51, 6.81], "N31": [4.69, 3.41, 6.43], "N32": [3.4, 6.92, 8.5], "N33": [0.88, 5.75, 4.14], "N34": [4.54, 5.79, 5.53], "N35": [4.69, 3.61, 0.44], "N36": [1.81, 2.39, 0.62], "N37": [10.05, 8.76, 7.19], "N38": [7.55, 8.2, 1.79], "N39": [2.55, 10.18, 0.77], "N40": [6.65, 3.65, 4.76], "N41": [8.69, -0.62, 2.88], "N42": [6.31, 1.79, 1.8], "N43": [3.6, 1.41, 2.37], "N44": [8.1, 1.71, 3.92], "N45": [7.56, 7.81, 6.54], "N46": [8.73, 0.95, 8.56], "N47": [0.87, 8.62, 3.64], "N48": [9.04, 2.95, 6.47], "N49": [3.75, 7.38, 2.89], "N50": [0.96, 0.48, 2.42], "N51": [7.62, 5.99, 4.08], "N52": [3.59, 9.48, 4.52], "N53": [2.67, 10.45, 8.66], "N54": [5.63, 10.14, 2.57], "N55": [8.56, 5.0, 8.76], "N56": [6.17, 7.05, 8.76], "N57": [2.23, 7.42, 0.35], "N58": [7.39, 10.55, 0.2], "N59": [5.56, 5.2, 2.7], "N60": [2.22, 4.71, 9.71], "N61": [8.18, 10.38, 5.86], "N62": [0.71, 9.08, 9.41], "N63": [2.53, 4.99, 1.76], "N64": [6.62, 9.94, 8.14], "Si65": [9.86, 1.98, 7.73], "Si66": [3.51, 10.14, 10.1], "Si67": [7.54, 6.21, 9.46], "Si68": [3.42, 2.16, 3.93], "Si69": [7.61, 0.29, 7.33], "Si70": [-0.07, 7.1, 3.56], "Si71": [3.61, 1.02, 8.36], "Si72": [1.25, 0.56, 5.87], "Si73": [4.93, 6.43, 3.76], "Si74": [6.28, 8.32, 7.52], "Si75": [5.98, 10.22, 9.72], "Si76": [1.0, 5.84, 5.91], "Si77": [5.22, 0.94, 2.8], "Si78": [3.81, 9.92, 6.21], "Si79": [7.52, 7.58, 3.44], "Si80": [2.05, 8.69, 4.9], "Si81": [8.7, 0.21, 4.36], "Si82": [7.75, 2.52, 5.39], "Si83": [1.98, 3.71, 8.28], "Si84": [8.74, 4.54, 7.14], "Si85": [10.15, 4.77, 9.37], "Si86": [2.92, 3.82, 0.46], "Si87": [9.01, 7.86, 0.9], "Si88": [2.27, 0.89, 1.43], "Si89": [0.0, 9.91, 2.71], "Si90": [6.99, 4.6, 3.44], "Si91": [5.61, 5.08, 0.93], "Si92": [0.8, 1.6, 3.7], "Si93": [5.21, 1.77, 6.05], "Si94": [1.71, 4.5, 3.22], "Si95": [7.26, 9.9, 1.81], "Si96": [1.07, 9.98, 7.97], "Si97": [3.63, 7.11, 6.8], "Si98": [0.2, 2.86, 1.2], "Si99": [5.88, 4.57, 6.0], "Si100": [3.42, 4.32, 5.73], "Si101": [7.94, 2.22, 2.23], "Si102": [5.66, 2.2, 0.15], "Si103": [3.22, 6.58, 1.46], "Si104": [8.75, 5.05, 1.27], "Si105": [8.83, 8.81, 6.04], "Si106": [4.71, 7.31, 9.63], "Si107": [1.38, 8.93, 0.37], "Si108": [10.0, 7.84, 8.69], "Si109": [8.15, 6.4, 5.68], "Si110": [8.03, 1.26, 10.16], "Si111": [4.7, 8.87, 3.36], "Li112": [2.07, 6.41, 9.5]}}, "gap_in_hse06_ev": 4.19, "gap_in_r2scan_ev": 3.3, "levels": [{"charges": "−1/−2", "above_valence_edge_in_hse06_ev": 2.59, "below_conduction_edge_in_hse06_ev": 1.6, "above_valence_edge_in_r2scan_ev": 1.73, "notes_on_hse06": ["Here the spin changes on the atoms beside the Li, and hardly on the Li itself."]}, {"charges": "−2/−3", "above_valence_edge_in_hse06_ev": 2.33, "below_conduction_edge_in_hse06_ev": 1.85, "above_valence_edge_in_r2scan_ev": 1.78, "notes_on_hse06": ["Here the spin changes on the atoms beside the Li, and hardly on the Li itself."]}, {"charges": "−1/−3", "above_valence_edge_in_hse06_ev": 2.46, "below_conduction_edge_in_hse06_ev": 1.73, "above_valence_edge_in_r2scan_ev": 1.76}], "vertical_levels": [{"from_charge": "−2", "to_charge": "−3", "above_valence_edge_in_hse06_ev": 3.59, "below_conduction_edge_in_hse06_ev": 0.6}, {"from_charge": "−3", "to_charge": "−2", "above_valence_edge_in_hse06_ev": 1.35, "below_conduction_edge_in_hse06_ev": 2.83}], "states_in_hse06": [{"charge": "−1", "unpaired_electrons": 0, "carriers": "on or beside the defect", "lowest_of_the_charges_tried_at_fermi_levels": "below 2.46 eV", "formation_energy_in_r2scan_ev": 5.14, "correction_included_in_hse06_ev": 0.33, "bonds_of_the_added_Li": "N at 1.87, N at 1.96, N at 1.99, N at 2.21 Å", "new_bonds_between_anions": ["N7–N55 at 1.52 Å"], "unpaired_electrons_tried_in_either_method": [0, 2], "starts": {"HSE06": 2, "r²SCAN": 16}, "largest_force_ev_per_angstrom": 0.023, "relaxed_positions_of_atoms_that_moved_over_0.15_angstrom": {"N5": [0.14, 3.53, 8.4], "N7": [-0.11, 6.23, 8.96], "N27": [8.58, 7.74, 9.9], "N28": [7.39, 5.07, 6.8], "N32": [3.52, 6.79, 8.37], "N55": [8.92, 5.47, 8.72], "N57": [2.12, 7.49, 0.59], "N60": [1.97, 4.63, 9.7], "Si67": [7.57, 6.38, 9.49], "Si84": [9.07, 4.47, 7.22], "Si85": [10.59, 4.7, 9.58], "Si109": [8.19, 6.29, 5.78], "Li112": [2.01, 6.61, 9.46]}}, {"charge": "−2", "unpaired_electrons": 1, "carriers": "on or beside the defect", "formation_energy_in_r2scan_ev": 6.86, "correction_included_in_hse06_ev": 1.08, "bonds_of_the_added_Li": "N at 1.87, N at 1.92, N at 1.93, N at 1.97 Å", "atoms_with_most_spin": [{"atom": "N7", "spin": 0.53, "from_the_added_atom_angstrom": 1.9, "bonds": "Si at 1.69, Si at 1.72, Li at 1.92 Å"}, {"atom": "N55", "spin": 0.36, "from_the_added_atom_angstrom": 4.0, "bonds": "Si at 1.74, Si at 1.75, Si at 1.87 Å"}], "other_minima": [{"uncorrected_energy_over_this_in_hse06_ev": 1.01, "unpaired_electrons": 1}], "unpaired_electrons_tried_in_either_method": [1], "starts": {"HSE06": 3, "r²SCAN": 10}, "largest_force_ev_per_angstrom": 0.016, "relaxed_positions_of_atoms_that_moved_over_0.15_angstrom": {"N5": [0.17, 3.5, 8.39], "N7": [0.31, 6.36, 8.82], "N28": [7.34, 5.11, 6.73], "N32": [3.59, 6.75, 8.37], "N55": [8.74, 5.13, 8.81], "N57": [2.17, 7.54, 0.55], "N60": [1.94, 4.62, 9.72], "Si84": [8.98, 4.47, 7.22], "Si85": [10.46, 4.8, 9.48]}}, {"charge": "−3", "unpaired_electrons": 0, "lowest_of_the_charges_tried_at_fermi_levels": "above 2.46 eV", "formation_energy_in_r2scan_ev": 8.65, "correction_included_in_hse06_ev": 2.26, "bonds_of_the_added_Li": "N at 1.84, N at 1.88, N at 1.91, N at 2.00 Å", "unpaired_electrons_tried_in_either_method": [0], "starts": {"HSE06": 2, "r²SCAN": 8}, "largest_force_ev_per_angstrom": 0.012, "relaxed_positions_of_atoms_that_moved_over_0.15_angstrom": {"N7": [0.46, 6.36, 8.71], "N32": [3.65, 6.71, 8.36], "N57": [2.2, 7.58, 0.53], "N60": [1.99, 4.62, 9.73], "Si85": [10.41, 4.86, 9.38]}}]}